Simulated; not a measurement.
{"formula": "Ni2Cu3Al3", "space_group": "P-1", "property": "electric field gradients and quadrupole couplings", "method": {"name": "r²SCAN", "program": "our DFT code", "known_error": "In our tests on 74 crystals, 83 quadrupole couplings of various elements lay typically 10% from the measured ones, and within 25% four times in five, though small ones can be far off."}, "notes": ["The gradients are for atoms at rest. Vzz is the tensor's principal value of largest size. A coupling is the size of eQVzz/h, for the isotope's tabulated quadrupole moment Q (Stone, IAEA, INDC(NDS)-0833, 2021). A site's number counts its element's sites in the structure's order."], "caution": "Some of these results are doubtful; see the notes after them.", "structure": {"cell": {"a": 5.018, "b": 6.38, "c": 6.569, "alpha": 79.26, "beta": 72.87, "gamma": 74.42}, "sites": [["Ni", "2i", 0.1416, 0.4364, 0.1941], ["Ni", "2i", 0.3571, 0.2974, 0.5748], ["Cu", "2i", 0.1064, 0.9556, 0.6836], ["Cu", "2i", 0.36, 0.5743, 0.8019], ["Cu", "2i", 0.3798, 0.7976, 0.0724], ["Al", "2i", 0.1146, 0.208, 0.9443], ["Al", "2i", 0.1493, 0.6678, 0.4516], ["Al", "2i", 0.3887, 0.0709, 0.3086]], "relaxed_in": "r²SCAN", "starting_structure": "a calculated one from the Alexandria database"}, "values": {"sites": {"Ni1": {"Vzz_1e21_V_per_m2": -2.65, "asymmetry": 0.84, "isotope": "61Ni", "quadrupole_coupling_size_MHz": 10.4, "highest_NQR_line_MHz": 5.76}, "Ni2": {"Vzz_1e21_V_per_m2": 1.69, "asymmetry": 0.69, "isotope": "61Ni", "quadrupole_coupling_size_MHz": 6.63, "highest_NQR_line_MHz": 3.57}, "Cu1": {"Vzz_1e21_V_per_m2": -1.88, "asymmetry": 0.67, "Vzz_axis": "at 83° to its shortest bond (to Al)", "isotope": "63Cu", "quadrupole_coupling_size_MHz": 10.0, "highest_NQR_line_MHz": 5.37}, "Cu2": {"Vzz_1e21_V_per_m2": 1.54, "asymmetry": 0.89, "Vzz_axis": "at 83° to its shortest bond (to Ni)", "isotope": "63Cu", "quadrupole_coupling_size_MHz": 8.22, "highest_NQR_line_MHz": 4.62}, "Cu3": {"Vzz_1e21_V_per_m2": -1.9, "asymmetry": 0.26, "Vzz_axis": "at 44° to its shortest bond (to Cu)", "isotope": "63Cu", "quadrupole_coupling_size_MHz": 10.1, "highest_NQR_line_MHz": 5.11}, "Al1": {"Vzz_1e21_V_per_m2": -0.93, "asymmetry": 0.14, "isotope": "27Al", "quadrupole_coupling_size_MHz": 3.3, "highest_NQR_line_MHz": 0.986}, "Al2": {"Vzz_1e21_V_per_m2": -0.22, "asymmetry": 0.61, "isotope": "27Al", "quadrupole_coupling_size_MHz": 0.797, "highest_NQR_line_MHz": 0.225}, "Al3": {"Vzz_1e21_V_per_m2": -1.4, "asymmetry": 0.48, "isotope": "27Al", "quadrupole_coupling_size_MHz": 4.95, "highest_NQR_line_MHz": 1.43}}}, "ground_state": {"method": "r²SCAN", "program": "our DFT code", "energy_above_hull_meV_per_atom": 73, "magnetic_order": "none"}, "notes_on_the_results": {"notes": ["By Löwdin's projections, Cu1's d orbitals hold 9.72 electrons, and dxy + dx²−y² − (dxz + dyz)/2 − dz² is −0.01, with z along the axis of Vzz; Cu2's d orbitals hold 9.74 electrons, and dxy + dx²−y² − (dxz + dyz)/2 − dz² is 0.00, with z along the axis of Vzz; Cu3's d orbitals hold 9.73 electrons, and dxy + dx²−y² − (dxz + dyz)/2 − dz² is −0.02, with z along the axis of Vzz. These counts move charge from anions to cations, so they compare only between sites with like neighbours, and to about 0.03 electron. A positive imbalance makes Vzz more positive, but uneven p orbitals, which aren't counted, often outweigh it.", "The gradient at Ni1 and Ni2 is less sure than the known error says. In our repeats of gradients over 0.3 × 10²¹ V/m² that passed our other checks, our DFT code's and VASP's sizes differed by over a quarter at 17 of 48 sites of Ni and 12 of 44 of Ir, against 4% of all others.", "At Ni1, Ni2, Al1, Al2 and Al3, a coarser mesh of k-points may change the gradient by up to a quarter, or by 0.04 × 10²¹ V/m² where it is small.", "Where the asymmetry is near 1, Vzz's sign and axis say little."]}, "run_times": {"this_property": ["Our DFT code, r²SCAN single point with electric field gradients, 2 runs (16 atoms): 45 s (480 k-points) and 82 s (1,040 k-points) on 16 vCPUs (Intel Xeon).", "Our DFT code, r²SCAN single point (16 atoms, 480 k-points): 46 s on 16 vCPUs (AMD EPYC).", "Together these used 46 vCPU-minutes."]}}